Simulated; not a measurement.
{"material": "amorphous B₀.₉Ti₀.₁O₁.₅₅ on 4H-SiC", "family": "amorphous insulators on GaN and silicon carbide", "design": {"channel": "4H-SiC", "host": "B", "guest": "Ti", "share": 0.1, "nitrogen": 0}, "what": "one cell of amorphous B₀.₉Ti₀.₁O₁.₅₅", "formula": "Ti5B46O79", "method": "Quenched from the melt with the learned potential PET-MAD, which also gave the vibrations, and relaxed with its cell in r²SCAN (our DFT code). The gap with vibrations is from one snapshot, so its difference from the gap at rest is noisy. A gap is at Γ. It passes over one filled level for every 20 anions, and up to as many empty ones that are spread over fewer than ten atoms. The optical permittivity is from r²SCAN in VASP.", "check_against_measurements": {"summary": "Barriers for holes were compared with 18 photoemission values from three groups, mostly of simple oxides on GaN. A change of insulator within one group's values was 0.63 eV off, against 1.03 eV for predicting no change, but among the metal oxides alone it was hardly better than predicting no change. Barriers for electrons failed the same check (1.6 eV off, no better than no change), and oxynitrides, the interface's own dipole and the other properties are unchecked.", "properties": {"barrier for holes": {"bar": "missed, with an error in a change of 0.63 eV, where 0.5 was allowed and predicting no change gives 1.03", "least_change_taken_as_resolved": "0.65 eV"}}, "failed": {"barrier for electrons": "an error in a change of 1.63 eV, against a bar of 0.50 and 1.60 for predicting no change"}}, "known_limit": "Against 12 measured cases on GaN and SiC, ten of this method's conduction edges were within about 0.8 eV, as often high as low. MgO's was about 3 eV too low, and that of an oxide of Al and Ti 1.5 eV too high. So a change in the barrier for electrons between insulators was no better than predicting none.", "caveats": ["By our own rule, a cell is partly crystallised if its cations' strongest Bragg peak is over half a perfect crystal's. Glassy ones have 0.15 to 0.4 of it, and some lie between.", "The hybrid's gaps of these glasses can miss those of real films by about 2 eV either way. Silica's is 9.9 eV against a measured 8.9 (Afanas'ev and Stesmans, 2000), and MgO's barriers on GaN are 2.3 eV for holes and 0.1 for electrons, against a measured 1.2 and 2.8 (Supardan and colleagues, 2019)."], "quench_ps": 13.8, "partly_crystallised": false, "density_g_cm3": 1.598, "optical_permittivity_zz": 2.041, "gap_ev": {"r2scan": 4.055, "hse06": 5.382, "dielectric_dependent_pbe0": 8.755, "dielectric_dependent_pbe0_with_vibrations": 8.534}, "cations": {"B": {"anions_around": 3.0, "median_bond_angstrom": 1.367}, "Ti": {"anions_around": 4.8, "median_bond_angstrom": 1.825}}, "largest_force_left_ev_angstrom": 0.122, "structure_from_learned_potential": {"lattice_angstrom": [[12.59, 0.0, 0.0], [0.0, 12.59, 0.0], [0.0, 0.0, 12.59]], "sites_fractional": [["O", 0.1925, 0.6371, 0.8329], ["B", 0.9192, 0.1527, 0.0531], ["B", 0.5798, 0.8858, 0.5778], ["O", 0.2071, 0.7667, 0.9705], ["O", 0.6726, 0.4605, 0.1492], ["O", 0.1277, 0.0137, 0.2009], ["O", 0.7907, 0.4949, 0.3275], ["O", 0.4571, 0.5425, 0.1829], ["B", 0.6005, 0.9377, 0.9045], ["O", 0.2169, 0.3915, 0.9908], ["B", 0.9934, 0.2402, 0.8924], ["O", 0.0976, 0.6903, 0.5024], ["O", 0.6405, 0.8903, 0.6661], ["B", 0.0414, 0.9733, 0.6151], ["O", 0.5071, 0.9646, 0.5601], ["O", 0.8293, 0.7996, 0.0268], ["O", 0.1403, 0.2394, 0.0788], ["O", 0.4827, 0.8262, 0.283], ["B", 0.0681, 0.1647, 0.6297], ["O", 0.9841, 0.8208, 0.8497], ["O", 0.061, 0.8995, 0.5395], ["O", 0.237, 0.2666, 0.2381], ["Ti", 0.6708, 0.4072, 0.3122], ["O", 0.9427, 0.1662, 0.9467], ["O", 0.3923, 0.0764, 0.4709], ["B", 0.0766, 0.911, 0.4333], ["O", 0.632, 0.0061, 0.8188], ["O", 0.5462, 0.8418, 0.869], ["B", 0.1548, 0.6762, 0.7392], ["B", 0.0902, 0.7175, 0.3977], ["B", 0.9482, 0.288, 0.2054], ["B", 0.0177, 0.5818, 0.2699], ["O", 0.6825, 0.3527, 0.4467], ["O", 0.6751, 0.7291, 0.9497], ["B", 0.5113, 0.4093, 0.6918], ["O", 0.6926, 0.9159, 0.9717], ["B", 0.8825, 0.4483, 0.304], ["B", 0.6139, 0.4858, 0.0752], ["O", 0.4414, 0.1793, 0.3186], ["B", 0.5342, 0.0422, 0.0639], ["O", 0.9579, 0.0626, 0.26], ["O", 0.2819, 0.2117, 0.4131], ["B", 0.4638, 0.5293, 0.2926], ["B", 0.3911, 0.6542, 0.4218], ["B", 0.2381, 0.4375, 0.4749], ["O", 0.0273, 0.0777, 0.5857], ["O", 0.7846, 0.3679, 0.778], ["Ti", 0.5878, 0.154, 0.2978], ["O", 0.6383, 0.6368, 0.5714], ["B", 0.6696, 0.2554, 0.4923], ["O", 0.4121, 0.3677, 0.7042], ["O", 0.3215, 0.7368, 0.4054], ["O", 0.4667, 0.6562, 0.4978], ["B", 0.6245, 0.542, 0.62], ["O", 0.0421, 0.2693, 0.6053], ["B", 0.0447, 0.8455, 0.764], ["B", 0.7291, 0.9661, 0.2586], ["B", 0.4756, 0.0088, 0.4678], ["B", 0.2037, 0.6642, 0.937], ["B", 0.5044, 0.5981, 0.9593], ["O", 0.5495, 0.4836, 0.3344], ["B", 0.5826, 0.7457, 0.8923], ["O", 0.0295, 0.9432, 0.7181], ["O", 0.2359, 0.8821, 0.116], ["O", 0.7105, 0.4952, 0.6676], ["O", 0.2147, 0.5814, 0.0076], ["O", 0.5394, 0.0836, 0.1533], ["O", 0.2258, 0.388, 0.3794], ["O", 0.339, 0.6933, 0.1771], ["B", 0.6531, 0.9879, 0.7172], ["B", 0.374, 0.1541, 0.3965], ["O", 0.9146, 0.2411, 0.1139], ["O", 0.1377, 0.1631, 0.7173], ["O", 0.0895, 0.6483, 0.3147], ["O", 0.951, 0.2905, 0.8049], ["B", 0.4049, 0.6229, 0.1303], ["O", 0.983, 0.6058, 0.168], ["O", 0.4272, 0.6352, 0.024], ["O", 0.8252, 0.9369, 0.2149], ["O", 0.8123, 0.1829, 0.7362], ["O", 0.6351, 0.2792, 0.2526], ["O", 0.0604, 0.8328, 0.0698], ["O", 0.3833, 0.5689, 0.3543], ["O", 0.6567, 0.8854, 0.275], ["O", 0.7141, 0.2462, 0.5931], ["B", 0.5624, 0.6982, 0.525], ["O", 0.171, 0.5196, 0.4918], ["B", 0.1439, 0.2637, 0.187], ["O", 0.2759, 0.9295, 0.2877], ["B", 0.0573, 0.0279, 0.2831], ["B", 0.7303, 0.8177, 0.9838], ["O", 0.0989, 0.2765, 0.9013], ["O", 0.083, 0.8226, 0.3701], ["B", 0.1556, 0.3019, 0.9948], ["O", 0.5278, 0.6512, 0.8691], ["O", 0.1595, 0.6039, 0.658], ["O", 0.5225, 0.0, 0.9731], ["O", 0.5648, 0.508, 0.9876], ["O", 0.619, 0.1753, 0.4436], ["Ti", 0.9594, 0.7744, 0.9829], ["B", 0.8899, 0.0182, 0.1868], ["B", 0.7339, 0.1637, 0.6599], ["O", 0.6899, 0.0675, 0.6511], ["B", 0.2117, 0.9453, 0.2032], ["O", 0.3169, 0.4081, 0.5449], ["B", 0.6953, 0.4073, 0.7282], ["B", 0.5576, 0.8989, 0.314], ["B", 0.1668, 0.8262, 0.0529], ["O", 0.0514, 0.2824, 0.2397], ["O", 0.5834, 0.8028, 0.507], ["O", 0.1181, 0.7767, 0.7236], ["B", 0.8419, 0.2791, 0.7698], ["B", 0.1668, 0.4852, 0.0156], ["O", 0.7097, 0.0689, 0.2775], ["O", 0.0658, 0.4772, 0.0561], ["B", 0.143, 0.6051, 0.5506], ["O", 0.5957, 0.3667, 0.7472], ["Ti", 0.1084, 0.3024, 0.7309], ["O", 0.9791, 0.4966, 0.3219], ["Ti", 0.3439, 0.7998, 0.2763], ["O", 0.9863, 0.6306, 0.9826], ["B", 0.0091, 0.572, 0.0699], ["B", 0.3199, 0.3861, 0.6502], ["O", 0.5285, 0.9872, 0.3724], ["O", 0.8917, 0.0542, 0.0839], ["O", 0.8767, 0.3476, 0.2595], ["B", 0.2499, 0.2887, 0.3455], ["O", 0.5261, 0.4953, 0.6277], ["O", 0.0821, 0.0078, 0.3865], ["O", 0.2264, 0.3747, 0.7071]]}, "structure_after_r2scan": {"lattice_angstrom": [[12.404, -0.418, -0.225], [-0.418, 13.625, 0.053], [-0.225, 0.053, 12.318]], "sites_fractional": [["O", 0.2198, 0.6257, 0.8279], ["B", 0.8888, 0.2406, 0.107], ["B", 0.557, 0.8695, 0.568], ["O", 0.2269, 0.7487, 0.9654], ["O", 0.589, 0.4334, 0.1082], ["O", 0.1556, 0.9744, 0.2036], ["O", 0.7437, 0.4787, 0.266], ["O", 0.4608, 0.5525, 0.1576], ["B", 0.611, 0.9528, 0.8742], ["O", 0.1918, 0.4051, 0.03], ["B", 0.9572, 0.2726, 0.9208], ["O", 0.1243, 0.6782, 0.4911], ["O", 0.6347, 0.908, 0.637], ["B", 0.0672, 0.9371, 0.6268], ["O", 0.4848, 0.9279, 0.5151], ["O", 0.8528, 0.842, 0.9976], ["O", 0.1049, 0.2667, 0.1198], ["O", 0.5243, 0.8266, 0.3044], ["B", 0.0777, 0.119, 0.6684], ["O", 0.0032, 0.763, 0.8412], ["O", 0.0749, 0.8771, 0.5404], ["O", 0.2152, 0.2454, 0.2782], ["Ti", 0.6305, 0.3822, 0.2565], ["O", 0.8845, 0.2556, 0.9945], ["O", 0.4204, 0.0794, 0.4609], ["B", 0.0813, 0.8886, 0.4309], ["O", 0.6294, 0.0195, 0.7844], ["O", 0.5537, 0.8596, 0.8438], ["B", 0.1834, 0.6596, 0.7292], ["B", 0.0955, 0.7096, 0.3899], ["B", 0.9463, 0.3446, 0.2648], ["B", 0.0016, 0.5931, 0.2566], ["O", 0.6568, 0.3358, 0.397], ["O", 0.6913, 0.766, 0.925], ["B", 0.4954, 0.4038, 0.7303], ["O", 0.712, 0.9406, 0.935], ["B", 0.8472, 0.4902, 0.2975], ["B", 0.5286, 0.5003, 0.0734], ["O", 0.458, 0.1806, 0.3057], ["B", 0.5197, 0.0517, 0.031], ["O", 0.0281, 0.0842, 0.2391], ["O", 0.3304, 0.2243, 0.4329], ["B", 0.45, 0.5074, 0.2703], ["B", 0.4167, 0.625, 0.4209], ["B", 0.2433, 0.4342, 0.4911], ["O", 0.0655, 0.0365, 0.6104], ["O", 0.7784, 0.3523, 0.7689], ["Ti", 0.5896, 0.1469, 0.2482], ["O", 0.6198, 0.6376, 0.6423], ["B", 0.6747, 0.2468, 0.4413], ["O", 0.395, 0.3591, 0.7414], ["O", 0.3596, 0.7082, 0.4206], ["O", 0.4963, 0.6083, 0.4959], ["B", 0.608, 0.5448, 0.6837], ["O", 0.0429, 0.2091, 0.631], ["B", 0.066, 0.8016, 0.761], ["B", 0.7451, 0.9946, 0.2441], ["B", 0.4826, 0.0036, 0.4424], ["B", 0.224, 0.654, 0.9336], ["B", 0.5024, 0.6348, 0.9507], ["O", 0.4927, 0.4247, 0.2922], ["B", 0.5911, 0.7736, 0.8737], ["O", 0.0545, 0.8971, 0.7276], ["O", 0.2538, 0.8598, 0.1109], ["O", 0.6979, 0.4947, 0.7109], ["O", 0.2306, 0.5773, 0.0087], ["O", 0.4937, 0.0986, 0.112], ["O", 0.2349, 0.371, 0.4063], ["O", 0.3674, 0.6993, 0.1942], ["B", 0.6437, 0.0023, 0.6801], ["B", 0.4039, 0.1609, 0.3956], ["O", 0.8915, 0.3226, 0.1684], ["O", 0.127, 0.1321, 0.7723], ["O", 0.0841, 0.6493, 0.3016], ["O", 0.933, 0.2689, 0.8098], ["B", 0.4241, 0.6486, 0.1272], ["O", 0.0223, 0.5438, 0.1622], ["O", 0.4558, 0.6866, 0.0314], ["O", 0.8565, 0.0014, 0.2494], ["O", 0.7918, 0.1846, 0.7085], ["O", 0.6418, 0.2635, 0.1952], ["O", 0.0765, 0.7994, 0.0595], ["O", 0.3939, 0.5602, 0.3376], ["O", 0.6935, 0.9134, 0.2934], ["O", 0.7074, 0.2445, 0.5511], ["B", 0.5531, 0.675, 0.5643], ["O", 0.1966, 0.5219, 0.4736], ["B", 0.1203, 0.2711, 0.2328], ["O", 0.2953, 0.8894, 0.2952], ["B", 0.0888, 0.0096, 0.2772], ["B", 0.7507, 0.8524, 0.9524], ["O", 0.0693, 0.2917, 0.9336], ["O", 0.0829, 0.8068, 0.3675], ["B", 0.1251, 0.3221, 0.0326], ["O", 0.5317, 0.6834, 0.8601], ["O", 0.1961, 0.5969, 0.6453], ["O", 0.5358, 0.0032, 0.9477], ["O", 0.5178, 0.5376, 0.9702], ["O", 0.6665, 0.1631, 0.3822], ["Ti", 0.957, 0.7596, 0.9786], ["B", 0.9206, 0.0785, 0.2121], ["B", 0.7184, 0.1682, 0.6207], ["O", 0.6672, 0.0782, 0.6076], ["B", 0.2324, 0.9086, 0.2046], ["O", 0.2991, 0.4134, 0.5849], ["B", 0.6857, 0.3985, 0.7431], ["B", 0.5874, 0.9119, 0.315], ["B", 0.1852, 0.8024, 0.0462], ["O", 0.0399, 0.301, 0.2939], ["O", 0.5447, 0.7717, 0.5467], ["O", 0.1395, 0.7475, 0.7135], ["B", 0.8254, 0.2677, 0.7585], ["B", 0.1587, 0.497, 0.0057], ["O", 0.6861, 0.0608, 0.1933], ["O", 0.0509, 0.5095, 0.9819], ["B", 0.1722, 0.5993, 0.536], ["O", 0.5854, 0.3519, 0.7535], ["Ti", 0.0937, 0.2589, 0.7607], ["O", 0.9025, 0.5819, 0.3003], ["Ti", 0.3829, 0.7875, 0.3037], ["O", 0.929, 0.6321, 0.0226], ["B", 0.9968, 0.5631, 0.0559], ["B", 0.3007, 0.374, 0.6853], ["O", 0.5393, 0.9966, 0.3471], ["O", 0.8823, 0.1483, 0.1438], ["O", 0.9113, 0.4137, 0.3298], ["B", 0.2626, 0.2802, 0.375], ["O", 0.507, 0.5001, 0.6977], ["O", 0.081, 0.9786, 0.3822], ["O", 0.2051, 0.3429, 0.7338]]}, "run_times": ["r²SCAN and HSE06 on the channel's crystal in our DFT code (8 atoms): 8 s on 16 vCPUs (Intel Xeon).", "melt, quench and vibrations of the glass with PET-MAD, 6 runs (130 atoms): 2,050 to 2,421 s each on 4 vCPUs (Intel Xeon).", "r²SCAN relaxation of the glass in our DFT code, 6 runs (130 atoms): 234 to 874 s each on 16 vCPUs (AMD EPYC).", "levels of the glass in our DFT code, once with HSE06 and twice with dielectric-dependent PBE0, 6 runs (130 atoms): 256 to 439 s each on 16 vCPUs (AMD EPYC).", "melt and quench of the insulator on the channel with PET-MAD, 10 runs (300 atoms): 1,694 to 3,412 s each on 16 vCPUs (AMD EPYC).", "r²SCAN relaxation of the stack in our DFT code, 10 runs (396 atoms): 283 to 618 s each on 16 vCPUs (Intel Xeon)."]}